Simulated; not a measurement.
{"formula": "Rh2ZrIn", "space_group": "I4/mmm", "property": "plasma frequency and Fermi velocity", "method": {"name": "r²SCAN", "program": "The DFT code and BoltzTraP2 26.3.1", "known_error": "In our tests on 28 metals, its plasma frequencies missed the measured ones by 13% in the median and were mostly too high, most of all in the magnets Fe and FeSn, at 1.7 and 2.6 times the measured."}, "notes": ["BoltzTraP2 interpolated the bands from 288 irreducible k-points. The sums over the Fermi surface are at 300 K, without spin–orbit coupling. The plasma frequency is Drude's, unscreened. All electrons are taken to have one mean free path λ, which isn't calculated. Correlations that make electrons heavier are left out."], "caution": "Some of these results are doubtful; see the notes after them.", "values": {"plasma_frequency_eV": 4.5, "rms_fermi_velocity_1e5_m_per_s": 6.69, "resistivity_times_mean_free_path_1e-16_ohm_m2": 16.4, "lowest_plasma_frequency_eV": 1.88, "highest_plasma_frequency_eV": 7.34, "resistivity_times_mean_free_path_along_best_axis_1e-16_ohm_m2": 6.36, "resistivity_times_mean_free_path_along_worst_axis_1e-16_ohm_m2": 79.5}, "structure": {"cell": {"a": 4.37, "c": 7.066}, "sites": [["Rh", "4d", 0, 0.5, 0.25], ["Zr", "2a", 0, 0, 0], ["In", "2b", 0, 0, 0.5]], "relaxed_in": "r²SCAN", "starting_structure": "a calculated one from the Open Quantum Materials Database"}, "ground_state": {"method": "r²SCAN", "program": "dft", "energy_above_hull_meV_per_atom": 0, "magnetic_order": "none"}, "notes_on_the_results": {"notes": ["The plasma frequency is 1.88 eV in the ab plane and 7.34 along c, with a root mean square of 4.50. On their own k-mesh, these sums have 0.29 states per eV and atom at the Fermi level.", "The resistivity times λ is 79.5 × 10⁻¹⁶ Ω m² in the ab plane and 6.36 along c, with a harmonic mean of 16.4.", "Its free electrons move almost only along one direction. Such a metal often opens a gap by a Peierls distortion, which needs a larger cell or less symmetry than the relaxation allows."]}, "run_times": {"this_property": ["r²SCAN single point with band energies, 3 runs (4 atoms, 9×9×9 k-mesh): from 12 s (bands at 320 k-points) to 17 s (bands at 288 k-points) on 4 vCPUs (AMD EPYC), summing to 43 s.", "BoltzTraP2, band interpolation and Boltzmann transport, 2 runs (4 atoms, 4 bands): 7 s (114 irreducible k-points) and 9 s (288 irreducible k-points) on 4 vCPUs (Intel Xeon).", "Together these used 3.9 vCPU-minutes."]}}